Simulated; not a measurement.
{"material": "amorphous Hf₅₇Nb₄₃ oxide", "family": "amorphous high-κ oxides", "design": {"base": "Hf", "second": "Nb", "second_percent": 43, "third": null, "third_percent": 0, "fourth": null, "fourth_percent": 0, "nitrogen": 0}, "nominal_atomic_percent": {"Hf": 17.73, "Nb": 13.37, "O": 68.9}, "method": "One cell of this glass, which learned potentials quenched from the melt and DFT then relaxed. One cell's values scatter about the glass's. Springs kept the hot anions from pairing. So fast a quench leaves more disorder than a real glass has, and the composition may really crystallise or unmix. VASP then calculated the cells in r²SCAN+rVV10 at one k-point, without spin. A cell counts as relaxed if no force is over 0.15 eV/Å. A learned potential proposes how the ions follow a strain or a field, and directions in which it slides are pinned. That can leave one cell's modulus a fifth too high. The moduli are Voigt's averages, an upper bound. Neighbours are counted within 1.32 times the cation's usual distance to its three nearest anions, and their means are over the cations. The mean bond length averages each kind of bond's median. The formation energy is from the elements' crystals and molecules, whose runs had their own cutoff and k-meshes, with no correction. The electrons' responses are plain r²SCAN's. The spectrum is of independent electrons on a finer mesh, with the empty bands raised by HSE06's shift. Tauc's line is fitted where α is 30,000 to 200,000 per cm, and no gap is given where it ends well below the cells' lowest transitions. The index is at 633 nm, from ε∞ in a finite field, with that spectrum's dispersion.", "check_against_measurements": {"summary": "Against measurements on dense films and bulk glasses of oxides and oxynitrides, this method's mean error, and its root-mean-square error in a change, were: density 1% low and 5% (45 cases); Young's modulus 18% low and 21% (29 cases); index 1% high and 3% (34 cases); dielectric constant κ 3% low and 37% (76 cases); Tauc gap 13% low and 23% (31 cases, and 1 with no value). Over amorphous materials of all sorts, they were 1% high and 2% for 50 bond lengths, and 1% high and 13% for 53 coordination numbers. No formation energy or thermal conductivity was compared.", "properties": {"density": {"bar": "met", "least_change_taken_as_resolved": "12%"}, "Young's modulus": {"bar": "missed, with an error in a change of 21% (23% among films), against a bar of 11% and 64% for predicting no change", "least_change_taken_as_resolved": "26%"}, "refractive index": {"bar": "missed, with an error in a change of 4.1% among films, against a bar of 3.5% and 19% for predicting no change", "least_change_taken_as_resolved": "7%"}, "dielectric constant κ": {"bar": "missed, with an error in a change of 37% (45% among films), against a bar of 15% and 90% for predicting no change", "least_change_taken_as_resolved": "57%"}, "Tauc gap": {"bar": "missed, with an error in a change of 23%, against a bar of 9% and 39% for predicting no change", "least_change_taken_as_resolved": "26%"}, "mean bond length": {"bar": "missed, with an error in a change of 2.7% among films, against a bar of 2% and 22% for predicting no change", "least_change_taken_as_resolved": "4%"}, "mean coordination number": {"bar": "missed, with an error in a change of 13% (15% among films), against a bar of 10% and 69% for predicting no change", "least_change_taken_as_resolved": "17%"}}}, "atoms_in_the_cell": {"Hf": 18, "Nb": 14, "O": 71}, "density_g_per_cm3": 6.59, "youngs_modulus_gpa": 100.736, "mean_coordination": 5.906, "mean_bond_length_angstrom": 2.045, "formation_energy_ev_per_atom": -3.281, "static_dielectric_constant": 18.294, "refractive_index": 2.079, "tauc_gap_ev": 4.355, "bulk_modulus_gpa": 82.188, "shear_modulus_gpa": 38.872, "electronic_dielectric_constant": 4.149, "hse06_gap_between_levels_at_gamma_ev": 4.173, "failures": [], "structure_from_the_learned_potential": {"cubic_cell_side_angstrom": 11.266, "positions_angstrom": {"Hf": [[11.182, 10.538, 1.907], [1.015, 1.747, 4.627], [7.53, 0.154, 5.657], [4.354, 6.367, 4.556], [0.067, 10.067, 5.271], [4.885, 9.573, 6.281], [8.544, 1.437, 2.905], [2.248, 4.422, 6.111], [10.334, 4.206, 3.373], [0.601, 2.96, 9.403], [1.233, 9.129, 10.873], [1.705, 7.411, 3.062], [7.476, 6.763, 0.057], [2.685, 0.769, 7.385], [3.675, 6.594, 0.493], [2.009, 5.954, 9.018], [6.814, 9.162, 3.124], [2.557, 0.931, 10.695]], "Nb": [[4.096, 0.356, 4.089], [5.812, 3.087, 5.208], [0.175, 5.658, 0.432], [5.986, 0.161, 0.275], [9.589, 7.42, 2.868], [9.506, 9.618, 10.015], [5.372, 6.357, 8.18], [5.397, 2.908, 9.276], [4.058, 9.089, 9.397], [6.792, 3.642, 1.354], [8.924, 8.669, 6.536], [8.305, 1.58, 9.083], [1.836, 7.477, 6.392], [7.46, 6.33, 5.07]], "O": [[3.203, 8.458, 11.194], [5.029, 1.973, 3.84], [0.916, 7.168, 10.383], [6.769, 6.371, 9.297], [7.778, 4.829, 0.312], [0.813, 6.02, 6.895], [7.74, 10.87, 3.644], [10.458, 9.022, 3.279], [5.578, 2.607, 6.896], [6.939, 1.573, 1.438], [8.205, 0.891, 7.42], [1.569, 2.577, 11.028], [10.798, 8.426, 6.477], [6.127, 7.25, 3.943], [5.803, 4.446, 2.561], [5.459, 3.32, 11.089], [0.775, 3.825, 4.718], [1.346, 8.867, 1.764], [8.713, 0.042, 10.254], [1.211, 11.146, 0.501], [6.639, 10.052, 1.326], [3.679, 6.958, 2.698], [9.703, 0.511, 1.678], [3.796, 8.041, 5.565], [8.911, 5.714, 3.799], [9.966, 2.373, 9.262], [5.241, 8.374, 7.917], [2.283, 6.141, 4.77], [0.811, 0.413, 6.234], [1.721, 6.158, 1.417], [10.293, 2.233, 3.903], [11.088, 4.171, 1.578], [8.425, 8.09, 4.377], [4.833, 4.539, 8.577], [8.394, 6.802, 6.624], [2.821, 5.172, 10.618], [8.474, 8.131, 10.329], [4.929, 10.013, 3.501], [9.39, 10.419, 5.65], [11.192, 9.596, 9.291], [6.927, 9.392, 5.937], [3.161, 10.844, 5.549], [8.49, 3.412, 2.459], [0.331, 0.012, 3.726], [2.173, 8.16, 8.076], [4.21, 4.373, 5.128], [4.016, 10.492, 7.848], [4.016, 6.998, 9.51], [3.868, 1.725, 9.029], [5.613, 6.775, 0.576], [7.099, 4.49, 5.105], [9.9, 6.595, 0.966], [5.516, 0.213, 5.658], [5.81, 6.311, 6.273], [3.233, 6.016, 7.186], [5.403, 9.911, 10.284], [7.288, 3.175, 8.923], [0.102, 4.881, 9.979], [2.538, 2.331, 6.078], [1.43, 8.625, 4.788], [7.921, 7.824, 1.895], [6.445, 1.093, 9.911], [4.245, 0.621, 0.614], [10.458, 9.322, 0.422], [11.192, 6.362, 3.296], [2.537, 1.195, 3.429], [7.499, 1.947, 4.756], [1.386, 1.163, 8.825], [2.566, 10.315, 9.775], [8.655, 9.392, 8.143], [1.755, 4.002, 8.102]]}}, "structure_relaxed_by_dft": {"cubic_cell_side_angstrom": 11.249, "positions_angstrom": {"Hf": [[11.17, 10.525, 1.909], [1.006, 1.747, 4.631], [7.511, 0.153, 5.651], [4.359, 6.329, 4.522], [0.062, 10.051, 5.256], [4.864, 9.558, 6.238], [8.533, 1.436, 2.889], [2.243, 4.411, 6.1], [10.319, 4.193, 3.36], [0.59, 2.957, 9.391], [1.23, 9.124, 10.853], [1.711, 7.395, 3.062], [7.473, 6.745, 0.051], [2.679, 0.763, 7.38], [3.667, 6.594, 0.49], [2.007, 5.934, 9.008], [6.813, 9.142, 3.143], [2.553, 0.94, 10.683]], "Nb": [[4.097, 0.358, 4.075], [5.811, 3.08, 5.212], [0.19, 5.635, 0.433], [5.992, 0.153, 0.261], [9.581, 7.408, 2.855], [9.472, 9.618, 10.018], [5.352, 6.352, 8.155], [5.376, 2.91, 9.264], [4.054, 9.087, 9.37], [6.761, 3.641, 1.36], [8.921, 8.659, 6.544], [8.276, 1.573, 9.079], [1.856, 7.468, 6.381], [7.459, 6.312, 5.073]], "O": [[3.202, 8.465, 11.165], [5.021, 1.98, 3.825], [0.939, 7.159, 10.359], [6.751, 6.374, 9.281], [7.761, 4.808, 0.309], [0.818, 6.018, 6.884], [7.753, 10.852, 3.637], [10.447, 9.011, 3.292], [5.565, 2.604, 6.907], [6.93, 1.574, 1.424], [8.184, 0.889, 7.411], [1.566, 2.584, 11.016], [10.786, 8.415, 6.492], [6.136, 7.232, 3.939], [5.794, 4.462, 2.588], [5.43, 3.32, 11.085], [0.763, 3.829, 4.721], [1.338, 8.846, 1.758], [8.607, 0.031, 10.284], [1.229, 11.129, 0.513], [6.611, 10.042, 1.346], [3.684, 6.957, 2.676], [9.702, 0.523, 1.657], [3.795, 8.003, 5.534], [8.903, 5.713, 3.784], [9.941, 2.35, 9.285], [5.225, 8.357, 7.879], [2.294, 6.12, 4.747], [0.81, 0.401, 6.236], [1.734, 6.154, 1.409], [10.271, 2.226, 3.9], [11.103, 4.146, 1.574], [8.428, 8.064, 4.387], [4.802, 4.542, 8.576], [8.366, 6.797, 6.636], [2.815, 5.149, 10.602], [8.486, 8.101, 10.307], [4.93, 9.963, 3.547], [9.372, 10.399, 5.642], [11.162, 9.614, 9.288], [6.904, 9.379, 5.896], [3.149, 10.827, 5.534], [8.478, 3.418, 2.451], [0.334, 0.022, 3.726], [2.207, 8.213, 8.03], [4.202, 4.351, 5.128], [4.025, 10.48, 7.827], [3.996, 6.996, 9.489], [3.848, 1.718, 9.013], [5.61, 6.786, 0.564], [7.12, 4.462, 5.109], [9.885, 6.572, 0.959], [5.491, 0.238, 5.651], [5.796, 6.277, 6.247], [3.237, 6.009, 7.174], [5.428, 9.877, 10.249], [7.27, 3.178, 8.919], [0.103, 4.88, 9.956], [2.532, 2.324, 6.069], [1.425, 8.605, 4.78], [7.913, 7.809, 1.892], [6.394, 1.097, 9.859], [4.253, 0.6, 0.617], [10.431, 9.312, 0.436], [11.182, 6.344, 3.271], [2.532, 1.201, 3.432], [7.489, 1.934, 4.742], [1.377, 1.168, 8.821], [2.562, 10.318, 9.748], [8.63, 9.405, 8.139], [1.753, 3.994, 8.087]]}}, "run_times": ["melt and quench on the learned potential PET-MAD-S 1.6 (with VASP's single points, to correct its pressure), 6 runs (96 to 103 atoms): 6,613 to 10,431 s each on 4 vCPUs (AMD EPYC).", "r²SCAN+rVV10 relaxation in VASP, 6 runs (96 to 103 atoms): 309 to 1,253 s each on 16 vCPUs (AMD EPYC, Intel Xeon).", "r²SCAN response to a field in VASP, 4 runs (96 to 103 atoms): 1,561 to 3,845 s each on 16 vCPUs (AMD EPYC, Intel Xeon).", "r²SCAN+rVV10 force constants in VASP, 4 runs (96 to 103 atoms): 641 to 1,507 s each on 16 vCPUs (AMD EPYC, Intel Xeon).", "r²SCAN+rVV10 elastic constants in VASP, 5 runs (96 to 103 atoms): 524 to 1,790 s each on 16 vCPUs (AMD EPYC).", "HSE06 levels in VASP, 4 runs (96 to 103 atoms): 246 to 483 s each on 16 vCPUs (AMD EPYC, Intel Xeon).", "r²SCAN optical spectrum in VASP, 4 runs (96 to 103 atoms): 748 to 1,120 s each on 16 vCPUs (AMD EPYC, Intel Xeon).", "r²SCAN+rVV10 elastic constants in VASP, with no result: 1,597 s on 16 vCPUs (AMD EPYC)."]}